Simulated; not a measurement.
{"formula": "K2PdF5", "space_group": "P4/mmm", "property": "magnetic ground state among collinear orders", "method": {"name": "r²SCAN", "program": "dft", "known_error": "On insulators without a U in our tests, it told rightly whether a magnet has a net moment or is an antiferromagnet in 124 of 135, missed measured ordered moments by 0.4 μB on average, and gave an order to 9 of 22 that really have none. Its competing phases and elements may have used any of our builds. Put on one zero, their energies agreed within 0.13 meV per atom in nine of ten, but about one magnetic run in fifty ended in another state."}, "notes": ["The moments are spins alone, and a site's is that within a sphere whose radius is about 0.4 of its atom's shortest bond."], "caution": "Some of these results are doubtful; see the notes after them.", "structure": {"cell": {"a": 5.817, "c": 4.176}, "sites": [["K", "2e", 0, 0.5, 0.5], ["Pd", "1a", 0, 0, 0], ["F", "1b", 0, 0, 0.5], ["F", "4j", 0.2379, 0.2379, 0]], "relaxed_in": "r²SCAN", "starting_structure": "a calculated one from the Alexandria database"}, "values": {"magnetic_order": "antiferromagnetic", "kind_of_order_is_decided_in_this_method": true, "net_moment_μB_per_formula_unit": 0.0, "site_moments_μB": {"Pd": [0.41, -0.41]}, "list_of_orders": [{"order": "the ground state's order (spins opposed in all of the Pd–Pd pairs at 4.16 Å and half at 5.82 Å)", "energy_meV_per_magnetic_atom": -34}, {"order": "spins opposed in all of the Pd–Pd pairs at 4.16 Å and all at 5.82 Å", "energy_meV_per_magnetic_atom": -34}, {"order": "spins opposed in all of the Pd–Pd pairs at 4.16 Å and none at 5.82 Å", "energy_meV_per_magnetic_atom": -32}, {"order": "parallel spins (0.1 μB on Pd)", "energy_meV_per_magnetic_atom": 0}]}, "ground_state": {"method": "r²SCAN", "program": "dft", "energy_above_hull_meV_per_atom": 27}, "notes_on_the_results": {"notes": ["By their coarse meshes of k-points, the list's energies can be several meV off.", "Spins are opposed in all of the Pd–Pd pairs at 4.18 Å and in half at 5.82 Å. The spins form alternating (101) layers, 3.4 Å apart. The pairs that F bridges at over 140° are Pd–F–Pd at 4.18 Å (180°), all opposed.", "This is the lowest state found from eight collinear starts. The list's distances and energies, per Pd, are from rougher runs with fewer k-points, on the structure relaxed from parallel spins. With the two compared states relaxed and with the full k-points, this state lies 49 meV per Pd below parallel spins. In the list, the state at 0 is a metal.", "Without a U, the gap in r²SCAN of a compound with moments on an open d shell can be several times too narrow."]}}